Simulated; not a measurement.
{"formula": "Hf4Bi2SbP", "space_group": "P-3m1", "property": "electric field gradients and quadrupole couplings", "method": {"name": "r²SCAN", "program": "dft", "known_error": "In our tests on 74 crystals, 83 quadrupole couplings of various elements lay typically 10% from the measured ones, and within 25% four times in five, though small ones can be far off."}, "notes": ["The gradients are for atoms at rest. Vzz is the tensor's principal value of largest size. A coupling is the size of eQVzz/h, for the isotope's tabulated quadrupole moment Q (Stone, IAEA, INDC(NDS)-0833, 2021, and for Bi arXiv:2503.19488). A site's number counts its element's sites in the structure's order. The gradients are calculated with harder PAW data than usual, which can change the gradients at elements other than Bi by about a tenth.", "Spin–orbit coupling is left out, which can move the gradients at and beside Hf, Bi and Sb. In our tests it moved some heavy elements' by next to nothing, and Bi's in Bi₂Se₃ by over half."], "caution": "Some of these results are doubtful; see the notes after them.", "values": {"sites": {"Hf1": {"Vzz_1e21_V_per_m2": -3.48, "asymmetry": 0.0, "isotope": "177Hf", "quadrupole_coupling_size_MHz": 283, "highest_NQR_line_MHz": 60.7}, "Hf2": {"Vzz_1e21_V_per_m2": -4.6, "asymmetry": 0.0, "isotope": "177Hf", "quadrupole_coupling_size_MHz": 375, "highest_NQR_line_MHz": 80.3}, "Bi": {"Vzz_1e21_V_per_m2": -6.92, "asymmetry": 0.0, "Vzz_axis": "along c", "isotope": "209Bi", "quadrupole_coupling_size_MHz": 70.6, "highest_NQR_line_MHz": 11.8}, "Sb": {"Vzz_1e21_V_per_m2": 2.66, "asymmetry": 0.0, "isotope": "121Sb", "quadrupole_coupling_size_MHz": 34.9, "highest_NQR_line_MHz": 10.5}, "P": {"Vzz_1e21_V_per_m2": -0.19, "asymmetry": 0.0}}}, "structure": {"cell": {"a": 3.966, "c": 13.585}, "sites": [["Hf", "2d", "1/3", "2/3", 0.1225], ["Hf", "2d", "1/3", "2/3", 0.4093], ["Bi", "2d", "1/3", "2/3", 0.7378], ["Sb", "1a", 0, 0, 0], ["P", "1b", 0, 0, 0.5]], "relaxed_in": "r²SCAN", "starting_structure": "a calculated one from the Open Quantum Materials Database"}, "ground_state": {"method": "r²SCAN", "program": "dft", "energy_above_hull_meV_per_atom": 66, "magnetic_order": "none"}, "notes_on_the_results": {"notes": ["By Löwdin's projections, Bi's p orbital along the axis of Vzz holds 1.26 electrons, and the two across it 1.21 each on average. These counts move charge from anions to cations, so they compare only between sites with like neighbours, and to about 0.03 electron. In our tests an imbalance of under 0.2 electron followed the gradient poorly.", "At Hf1, Hf2, Sb and P, a coarser mesh of k-points may change the gradient by up to a quarter, or by 0.04 × 10²¹ V/m² where it is small."]}, "run_times": {"this_property": ["r²SCAN single point with electric field gradients, 2 runs (8 atoms, 800 eV cutoff): 55 s (1,280 k-points) and 2.2 min (2,178 k-points) on 16 vCPUs (Intel Xeon).", "r²SCAN single point (8 atoms, 588 k-points): 58 s on 4 vCPUs (Intel Xeon).", "Together these used 53 vCPU-minutes."]}}